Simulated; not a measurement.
{"formula": "Ca6PtAu5", "space_group": "Cmmm", "property": "relaxed structure and formation energy", "method": {"name": "r²SCAN", "program": "dft", "known_error": "On alloys and other crystals with few anions or none in our tests, it missed measured formation enthalpies by 0.05 eV per atom and volumes by 1.5% on average. Its competing phases and elements may have used any of our builds. Put on one zero, their energies agreed within 0.13 meV per atom in nine of ten, but about one magnetic run in fifty ended in another state."}, "notes": ["A learned potential took the relaxation's first steps, and DFT finished it. No distortion of lower symmetry was looked for, except any that an order of spins or orbitals brings, so the crystal may be unstable against one.", "The values with spin–orbit coupling rest on a further run, with no atom moved. All the others leave it out.", "The hull is built from a list of measured and predicted phases of these elements, in the same method. Most of those were relaxed by a learned potential and then loosely by DFT, which in a few left the potential's cell as it was.", "In our tests the cohesive energies of 22 transition metals missed by 0.4 eV per atom on average, and a compound carries its elements' errors in proportion.", "The states at the Fermi level are averaged over about 0.1 eV.", "A label such as Ca1 counts that element's sites, in the structure's order.", "The formation energy is relative to fcc Ca, fcc Pt and fcc Au.", "Our list of phases has no other structure of this formula, so none was compared."], "structure": {"cell": {"a": 5.056, "b": 15.163, "c": 7.182}, "sites": [["Ca", "4k", 0, 0, 0.243], ["Ca", "8n", 0, 0.3366, 0.2467], ["Pt", "2b", 0.5, 0, 0], ["Au", "2c", 0.5, 0, 0.5], ["Au", "4i", 0, 0.1688, 0], ["Au", "4j", 0, 0.1678, 0.5]], "relaxed_in": "r²SCAN", "before_relaxation": {"source": "a calculated one from the Alexandria database", "space_group": "Cmmm", "cell": {"a": 5.095, "b": 15.229, "c": 7.302}, "sites": [["Ca", "4k", 0, 0, 0.2423], ["Ca", "8n", 0, 0.3369, 0.2463], ["Pt", "2b", 0.5, 0, 0], ["Au", "2c", 0.5, 0, 0.5], ["Au", "4i", 0, 0.1691, 0], ["Au", "4j", 0, 0.168, 0.5]]}}, "values": {"formation_energy_eV_per_atom": -0.839, "energy_above_hull_meV_per_atom": 40, "cohesive_energy_eV_per_atom": 3.78, "band_gap_eV": 0.0, "states_at_fermi_level_per_eV_per_atom": 0.63, "unenhanced_sommerfeld_coefficient_mJ_per_K2_per_mol_of_atoms": 1.48, "density_g_per_cm3": 8.57, "volume_Å3_per_atom": 22.94, "magnetic_order": "none", "formation_energy_with_spin_orbit_eV_per_atom": -0.83, "band_gap_with_spin_orbit_eV": 0.0, "states_at_fermi_level_with_spin_orbit_per_eV_per_atom": 0.59, "dimensions_of_bonding": 3, "is_polar": false, "nearest_neighbours_Å": {"Ca–Pt": 3.05, "Ca–Au": 3.07}, "neighbours": {"Ca1": "2 Pt at 3.07 Å, 6 Au (2 at 3.10, 2 at 3.13 and 2 at 3.14 Å) and 6 Ca (1 at 3.49, 4 at 3.54 and 1 at 3.69 Å)", "Ca2": "1 Pt at 3.05 Å, 7 Au at 3.07 to 3.14 Å and 6 Ca (3 at 3.54, 1 at 3.64 and 2 at 3.65 Å)", "Pt": "8 Ca (4 at 3.05 and 4 at 3.07 Å) and 6 Au (2 at 3.59 and 4 at 3.60 Å)", "Au1": "8 Ca (4 at 3.07 and 4 at 3.13 Å), 4 Au at 3.59 Å and 2 Pt at 3.59 Å", "Au2": "8 Ca (4 at 3.09 and 4 at 3.10 Å), 4 Au (2 at 3.53 and 2 at 3.59 Å) and 2 Pt at 3.60 Å", "Au3": "8 Ca (4 at 3.12 and 4 at 3.14 Å) and 6 Au (2 at 3.55 and 4 at 3.59 Å)"}, "lowest_mixture_of_other_formulas": [{"formula": "CaAu", "space_group": "P2_1/m", "share_of_atoms": 0.667, "formation_energy_eV_per_atom": -0.853, "structure_is_by_analogy": true}, {"formula": "Ca2PtAu", "space_group": "P2_1/m", "share_of_atoms": 0.333, "formation_energy_eV_per_atom": -0.933, "structure_is_from": "Alexandria"}], "energy_above_that_mixture_meV_per_atom": 40}, "notes_on_the_results": {"notes": ["No lower state came from starting with parallel or opposed spins."]}, "run_times": {"relaxation_and_ground_state": ["The learned potential PET-MAD, first guess at the structure, which DFT may not use (12 atoms): 13 s on 4 vCPUs (AMD EPYC).", "r²SCAN single point, 9 runs (12 atoms): from 14 s (144 k-points, light settings) to 45 s (144 k-points, spin-polarised, light settings) on 4 vCPUs (AMD EPYC), summing to 4.3 min.", "r²SCAN single point, 4 runs: from 17 s (24 atoms, 80 k-points, spin-polarised, light settings) to 20 s (12 atoms, 320 k-points) on 16 vCPUs (AMD EPYC), summing to 73 s.", "r²SCAN relaxation (12 atoms, 144 k-points, 4 steps): 11 s on 16 vCPUs (AMD EPYC).", "r²SCAN single point with band energies (12 atoms, 160 k-points, bands at 152 k-points): 21 s on 16 vCPUs (AMD EPYC).", "r²SCAN single point with density of states (12 atoms, 72 k-points, 576-point k-mesh for the density of states): 17 s on 16 vCPUs (AMD EPYC).", "r²SCAN+SOC single point with density of states (12 atoms, 72 k-points, 576-point k-mesh for the density of states): 43 s on 16 vCPUs (AMD EPYC).", "Together these used 62 vCPU-minutes."]}}